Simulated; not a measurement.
{"formula": "CaY2Zn9", "space_group": "R-3m", "property": "optical response and colour of a metal", "method": {"name": "r²SCAN", "program": "dft", "known_error": "In our tests on 21 metals, its reflectance near 633 nm missed the measured one by 4 percentage points in the median, but by 19 to 28 in copper, TiN and AuAl₂, and in an earlier test by 38 in VN."}, "notes": ["The spectrum is that of independent particles, without local fields or spin–orbit coupling. The free electrons' damping isn't calculated, but taken as 0.1 eV. The transitions between bands are smeared by 0.1 eV, and their lifetimes, which would smooth peaks and dips, are left out.", "A reflectance is a flat surface's at normal incidence, and the colour is that of its mirror reflection in daylight. They and ε are means over polarisations. The film is free-standing and has that mean ε, and the sunlight is AM1.5G. The sphere is far smaller than the wavelength, and a value for a range is a mean over photon energy. The dip is the lowest clear local minimum from 390 to 750 nm, and its place is only rough.", "The lowest plasmon is taken as the first energy at which ε₁ rises through zero with an ε₂ under 2, or under 5 if that zero is sharp. The strongest peak of energy loss can lie far higher. Over 8 eV ε₁ often grazes zero, so the plasmon can be many eV wide, and another zero could have counted. Its energy hasn't been tested against measurement."], "values": {"unscreened_plasma_energy_of_free_electrons_eV": 4.9, "least_unscreened_plasma_energy_over_polarisations_eV": 4.49, "polarisation_of_plasmon_and_onset": "across c", "lowest_plasmon_eV": 12.95, "interband_onset_eV": null, "reflectance_percent": {"450 nm": 47, "550 nm": 47, "633 nm": 67, "650 nm": 68}, "permittivity_at_633_nm": {"ε1": -10, "ε2": 10}, "dip_in_reflectance": {"wavelength_nm": 500, "reflectance_percent": 43}, "interband_ε2": {"0.5 eV": 99, "0.75 eV": 55, "1 eV": 35, "1.25 eV": 24, "1.5 eV": 17, "2 eV": 9.4, "3 eV": 15, "5 eV": 6.7}, "plasmonic_quality_−ε1/ε2_at_633_nm": 0.97, "colour_CIELAB": {"L*": 77, "a*": 13, "b*": 5, "C*": 14}, "sunlight_absorbed_by_an_opaque_piece_percent": 33, "daylight_through_a_10_nm_film_percent": 40, "width_of_hyperbolic_range_eV": 0.0, "absorption_of_a_small_sphere_in_water_um2_per_um3": {"400 to 700 nm": 20, "700 to 1350 nm": 4.2}, "mean_interband_ε2_from_800_to_2500_nm": 41}, "structure": {"cell": {"a": 5.419, "c": 25.479}, "sites": [["Ca", "3a", 0, 0, 0], ["Y", "6c", 0, 0, 0.1421], ["Zn", "3b", 0, 0, 0.5], ["Zn", "6c", 0, 0, 0.335], ["Zn", "18h", 0.1638, 0.8362, 0.2508]], "relaxed_in": "r²SCAN", "starting_structure": "a calculated one from the Alexandria database"}, "ground_state": {"method": "r²SCAN", "program": "dft", "energy_above_hull_meV_per_atom": 38, "magnetic_order": "none"}, "notes_on_the_results": {"notes": ["The free electrons' plasma energy is 4.90 eV (5.1 across c and 4.5 along c). The plasmon is given for light polarised across c, where the crystal conducts best. That polarisation's ε₁ first rises through zero at 2.41 eV, but with an ε₂ of 9.6 that is too damped to count as a plasmon. The lowest zero that is sharp, or has little loss, is the plasmon at 12.95 eV.", "Up to 8 eV, the mean ε₂ of the transitions between bands has a local peak of 15 at 3.0 eV. For light polarised across c, the ε₂ of the transitions between bands is already over 1 at 0.3 eV, the lowest energy that is looked at, so no onset is given. A clear window, in which it stays under 1 just above the plasmon, is looked for only where the plasmon lies under 5 eV.", "At 633 nm, depending on the polarisation, it reflects 64% across c and 73% along c, a contrast of 9 points.", "Between 0.5 and 5 eV, a small sphere of it in water absorbs with its most prominent peak at 2.20 eV, where its cross-section for each volume is 27 μm² per μm³ and ε is −2.9 + 8.4i for the polarisation that absorbs most. By 5 eV that cross-section has risen further, to 79. The sphere's plasmon needs ε₁ near −3.5 and a small ε₂.", "From 2.42 eV to 2.96 eV, ε₁ is negative for one polarisation and positive for another. But to count as hyperbolic it has to be larger in size than ε₂ in both, and no such range is 0.05 eV wide. Within that stretch it comes nearest at 2.72 eV, where ε is 2.2 + 13i across c and −2.5 + 15i along c."]}, "run_times": {"this_property": ["r²SCAN single point with independent-particle optics (12 atoms, 256 k-points, 152 bands, k·p interpolation between the k-points): 75 s on 4 vCPUs (AMD EPYC)."]}}